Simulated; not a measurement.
{"formula": "CsIn3Cl8", "space_group": "P-3m1", "property": "relaxed structure and formation energy", "method": {"name": "r²SCAN+rVV10", "program": "dft"}, "notes": ["A learned potential took the relaxation's first steps, and DFT finished it. No distortion of lower symmetry was looked for, except any that an order of spins or orbitals brings, so the crystal may be unstable against one.", "The hull is built from a list of measured and predicted phases of these elements, in the same method. Most of those were relaxed by a learned potential and then loosely by DFT, which in a few left the potential's cell as it was.", "A label such as In1 counts that element's sites, in the structure's order.", "The formation energy is relative to bcc Cs, fcc In and Cl₂ molecules.", "Our list of phases has no other structure of this formula, so none was compared.", "The gap of a halide in r²SCAN+rVV10 is typically 25 to 35% too narrow, by our tests."], "values": {"formation_energy_eV_per_atom": -1.454, "energy_above_hull_meV_per_atom": 122, "cohesive_energy_eV_per_atom": 3.05, "band_gap_eV": 2.89, "gap_is_direct": false, "least_direct_gap_eV": 3.13, "density_g_per_cm3": 2.56, "volume_Å3_per_atom": 41.2, "magnetic_order": "none", "dimensions_of_bonding": 3, "is_polar": false, "nearest_neighbours_Å": {"In–Cl": 2.36, "Cs–Cl": 3.5}, "neighbours": {"Cs": "12 Cl (6 at 3.50 and 6 at 4.34 Å) [distorted CsCl₁₂ icosahedron]", "In1": "6 Cl at 3.11 Å", "In2": "4 Cl (1 at 2.36 and 3 at 2.38 Å) [InCl₄ tetrahedron]", "Cl1": "1 In at 2.36 Å and 3 Cs at 4.34 Å", "Cl2": "2 In at 2.38 and 3.11 Å (153° apart) and 1 Cs at 3.50 Å"}, "lowest_mixture_of_other_formulas": [{"formula": "InCl3", "space_group": "C2/m", "share_of_atoms": 0.389, "formation_energy_eV_per_atom": -1.461, "structure_is_by_analogy": true}, {"formula": "Cs3In2Cl9", "space_group": "R-3c", "share_of_atoms": 0.389, "formation_energy_eV_per_atom": -1.942, "structure_is_from": "the Materials Project"}, {"formula": "In7Cl9", "space_group": "Pa-3", "share_of_atoms": 0.222, "formation_energy_eV_per_atom": -1.137, "structure_is_from": "the Materials Project"}], "energy_above_that_mixture_meV_per_atom": 122}, "structure": {"cell": {"a": 7.48, "c": 10.205}, "sites": [["Cs", "1a", 0, 0, 0], ["In", "1b", 0, 0, 0.5], ["In", "2d", "1/3", "2/3", 0.1919], ["Cl", "2d", "1/3", "2/3", 0.9604], ["Cl", "6i", 0.1618, 0.8382, 0.2747]], "relaxed_in": "r²SCAN+rVV10", "before_relaxation": {"source": "a calculated one from the Alexandria database", "space_group": "P-3m1", "cell": {"a": 7.749, "c": 10.391}, "sites": [["Cs", "1a", 0, 0, 0], ["In", "1b", 0, 0, 0.5], ["In", "2d", "1/3", "2/3", 0.2036], ["Cl", "2d", "1/3", "2/3", 0.9748], ["Cl", "6i", 0.1644, 0.8356, 0.2807]]}}, "notes_on_the_results": {"notes": ["Through its 6 Cl, In1 shares corners with 6 In (In–Cl–In 153°). Through its 4 Cl, In2 shares corners with 3 In (In–Cl–In 153°). That count leaves out Cs.", "The relaxed crystal is itself among the listed phases, one from Alexandria.", "No moments survive from a start with parallel spins.", "The band gap is indirect, from K to A. The least direct gap lies at A."], "on_the_method": {"known_error": "On compounds with a large volume per atom in our tests, it missed measured formation enthalpies by 0.06 eV per atom and volumes by 1.7% on average. Its competing phases and elements may have used any of our builds. Put on one zero, their energies agreed within 0.13 meV per atom in nine of ten, but about one magnetic run in fifty ended in another state."}}, "run_times": {"relaxation_and_ground_state": ["The learned potential PET-MAD, first guess at the structure, which DFT may not use (12 atoms): 12 s on 4 vCPUs (AMD EPYC).", "r²SCAN+rVV10 single point (12 atoms, 18 k-points, spin-polarised): 16 s on 4 vCPUs (Intel Xeon).", "r²SCAN+rVV10 relaxation (12 atoms, 18 k-points, 7 steps): 32 s on 4 vCPUs (Intel Xeon).", "r²SCAN+rVV10 relaxation (12 atoms, 100 k-points, 2 steps): 9 s on 16 vCPUs (Intel Xeon).", "r²SCAN+rVV10 single point with band energies (12 atoms, 18 k-points, bands at 25 k-points): 6 s on 16 vCPUs (Intel Xeon).", "r²SCAN+rVV10 single point with band energies (12 atoms, 18 k-points, bands at 8 k-points): 12 s on 4 vCPUs (Intel Xeon).", "Together these used 8.8 vCPU-minutes."]}}